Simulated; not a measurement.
{"defect": "Mg in place of Al", "place": "0.0 Å into the amorphous InGa₃Zn₂O₈ from interface 1, amorphous InGa₃Zn₂O₈ under amorphous Al₂O₃", "stack": "amorphous Al₂O₃ on amorphous InGa₃Zn₂O₈", "series": ["an impurity on one Al site of amorphous Al₂O₃ (at atom Al149) in a stack of amorphous Al₂O₃ on amorphous InGa₃Zn₂O₈, by its element"], "model": "The clean cell has 270 atoms and is 11.0 × 11.0 Å in the plane. It repeats 14 Å of amorphous InGa₃Zn₂O₈ and 11 Å of amorphous Al₂O₃, with no vacuum. The periodic stack has 14 Å of amorphous InGa₃Zn₂O₈ and 11 Å of amorphous Al₂O₃, with two abrupt interfaces and no hydrogen. Both glasses were melted and quenched together, with walls to keep their cations from mixing, on the learned potential NEP89, and then annealed on the learned potential PET-MAD, while a restraint kept the layers from polarising along the normal. This one was chosen from 8 that r²SCAN relaxed, by their energies, gaps, built-in fields and odd coordinations. It was quenched as InGaZnO₄, and Ga then replaced half of the In, evenly in depth and on the sites with fewer neighbours. r²SCAN aged it by keeping whichever of 1022 local disturbances lowered it, and relaxed its atoms and its period at a fixed area. The glass rearranged on that replacement, with atoms moving by up to 2.2 Å, so a site may have other neighbours than in the InGaZnO₄ stack. It is one model of many possible local structures.", "method": "Plane-wave PAW DFT in our DFT code, with waves that fade out about a cutoff of 510 eV and end at 561, the one k-point (¼, ¼, ¼) and 0.01 eV of Gaussian smearing. The meta-GGA r²SCAN and the screened hybrid HSE06 each relaxed all the atoms, at a fixed lattice. The learned potential PET-MAD, which knows no charge, relaxed 42 starts near this site and proposed 11 forms. Rough neutral single points, and then the relaxed states' orbitals, suggested which charges could be stable with the Fermi level between about 0.0 and 4.5 eV on HSE06's scale below. No charge past ±4 was tried, nor past ±2 in a cell that differs from the clean one only by an O atom or an added H. r²SCAN relaxed the likeliest forms, and some that were built by rule, with the charge +1, 0 or −1. In each charge that it held, it also relaxed any new form among the lowest two that another learned potential found from those forms and 32 or more distortions. That search had two rounds, whose starts and forms are counted together, repeats included. The second had more and other distortions, and handed up to twice as many forms to r²SCAN. HSE06 relaxed the lowest of them and further starts, with the charge +1, 0 or −1. Each charge's lowest state was then solved again, in every functional, with a free spin and a search for lower electronic states. A charge counts only if it stays at the defect. Its periodic images are removed by this study's own solution of Komsa and Pasquarello's model, with a Gaussian charge and a fitted dipole between layers of calculated permittivity, lined up at the far atoms. As a check, HSE06 relaxed each state again in a cell of twice the area, without that search. A layer's band edges are calculated apart, in the same functional on a k-mesh, and lined up by the potential at its inner atoms. They are the bulk material's, and lack a thin layer's confinement, though a monolayer's are those of the lone sheet. A crystal's have r²SCAN's shift from spin–orbit coupling, which nothing else has, and a glass's lie in the tails of its bands. No energy has vibrations or temperature.", "known_errors": "Against 10 measured levels of dangling bonds at Si and SiC under SiO₂, HSE06 was 0.58 eV off on average (28% of the gap). That failed our check, as it did no better between like cases than predicting no change. On Si its +1/0 levels were on average 0.31 eV too low (28%), and its 0/−1 levels 0.13 eV too high (12%). On SiC those of a C adatom over a second-layer C, which may not be the measured centre, were 2.01 eV too high (62%). Against 46 measured levels of main-group defects in bulk crystals, placed in the middle of such stacks' channels, HSE06 gave a value for 43, and was 0.13 eV off on average (7% of the gap). That missed our marks, but beat predicting no change between like cases. Against 24 measured levels of transition metals placed likewise, HSE06 was 0.18 eV off on average (13% of the gap). That passed our check. Against 9 measured levels in insulators, which are less surely assigned, HSE06 gave a value for 7, and was 0.54 eV off on average (8% of the insulator's calculated gap), mostly too low. That missed our marks, but beat predicting no change between like cases. Against 36 measured valence offsets at insulators, HSE06 was 0.73 eV off on average (36% of their size), mostly too low. That missed our marks, but beat predicting no change between like cases. HSE06's isotropic hyperfine couplings were a median of 22% from 9 measured ones. That missed our marks, but beat predicting no change between like cases. A 4×4 k-mesh moved r²SCAN's formation energies of seven defects by up to 0.03 eV (about 1%) in a stack on Si that is 12 Å wide, and a Si vacancy's by 0.18 eV (about 5%) in one of 11 Å. The search for forms had one round unless the method says two, and it can miss a lower one, above all in a glass. After one round, a harder search put some charge over 0.1 eV lower in r²SCAN in 18 of 70 random defects, by 0.55 eV on average (19% of those formation energies) and up to 1.3. After two, a third round did so in 8 of 50 others, by 0.47 eV on average (23% of those formation energies) and up to 1.0. A state with fewer than two unpaired electrons had our DFT code's light search for lower electronic states, and its standard one lowered none of 180 such states. In 139 defects, VASP's r²SCAN levels on the same structures differed by 0.02 eV on average (0.8% of the first layer's HSE06 gap).", "notes": ["In HSE06's charge +1 the stack's own anions have bonded to each other (O130–O204), which takes two holes. A level that makes such a bond may be the stack's own, and the search reaches it beside only some defects.", "A level within about 1 eV of an edge of amorphous InGa₃Zn₂O₈ may be that of a carrier which the glass traps by itself, beside the defect.", "In HSE06 the valence band of amorphous Al₂O₃ reaches into the gap of amorphous InGa₃Zn₂O₈, to 0.26 eV, so a level or a Fermi level under that lies in that band."], "conventions": "Edges, levels and orbitals count from each functional's own valence edge of amorphous InGa₃Zn₂O₈, where that layer comes nearest to the defect. A formation energy has the Fermi level there, and exchanges atoms with hcp Mg and fcc Al. A solid element has its r²SCAN structure, a dense k-mesh, and no spin unless it's Cr, Mn, Fe, Co or Ni. A hybrid's energy for a metal is a doubtful zero, as the program often warned there of an unstable state, and its search lowered Co and Ni by 0.1 to 0.3 eV an atom. Atoms keep their numbers in the clean stack. The near atoms' places count from the defect's centre, with z across the layers. Each is at its periodic image nearest that, so a bond may cross the cell's edge. An IAO charge is an atom's charge in our DFT code's intrinsic atomic orbitals. A distortion includes any shift of whole layers against each other, which so small a cell can exaggerate.", "the_site_in_the_clean_stack_in_HSE06": {"atoms": [{"atom": "Al149", "bonds_angstrom": ["O 1.750", "O 1.772", "O 1.779", "O 1.845", "O 2.184"], "iao_charge": 1.29}]}, "band_edges_eV": {"HSE06": {"amorphous InGa₃Zn₂O₈": {"valence": 0.0, "conduction": 2.86}, "amorphous Al₂O₃": {"valence": 0.26, "conduction": 5.7}}, "HISS": {"amorphous InGa₃Zn₂O₈": {"valence": 0.0, "conduction": 3.81}, "amorphous Al₂O₃": {"valence": 0.2, "conduction": 6.71}}, "TASK": {"amorphous InGa₃Zn₂O₈": {"valence": 0.0, "conduction": 2.71}, "amorphous Al₂O₃": {"valence": 0.15, "conduction": 6.27}}, "r²SCAN": {"amorphous InGa₃Zn₂O₈": {"valence": 0.0, "conduction": 1.71}, "amorphous Al₂O₃": {"valence": 0.19, "conduction": 4.57}}}, "lowest held charges as the Fermi level rises through the gap of amorphous InGa₃Zn₂O₈": {"HSE06": ["+1", "−1"], "HISS": ["+1", "−1"], "TASK": ["−1"], "r²SCAN": ["−1"]}, "charge_transition_levels": [{"charges": "+1/0", "eV": {"HSE06": 1.13, "HISS": 1.75, "TASK": -0.41}, "against amorphous InGa₃Zn₂O₈": {"in the gap": ["HSE06", "HISS"], "under the valence edge": ["TASK"]}, "in_HSE06": {"both_charges_can_be_the_lowest": false, "mass_weighted_distortion_angstrom_root_u": 10.3, "note": "The two charges differ in their bonds, so the distortion and any relaxation energy include that rebonding, which may have a barrier.", "from the edges of amorphous InGa₃Zn₂O₈, eV": {"over_valence": 1.13, "under_conduction": 1.73}, "from the edges of amorphous Al₂O₃, eV": {"over_valence": 0.87, "under_conduction": 4.57}, "eV in a cell of twice the area": 1.1}}, {"charges": "+1/−1", "eV": {"HSE06": 0.94, "HISS": 1.45, "TASK": -0.32, "r²SCAN": -0.04}, "against amorphous InGa₃Zn₂O₈": {"in the gap": ["HSE06", "HISS"], "under the valence edge": ["TASK", "r²SCAN"]}, "in_HSE06": {"both_charges_can_be_the_lowest": true, "mass_weighted_distortion_angstrom_root_u": 9.6, "note": "The two charges differ in their bonds, so the distortion and any relaxation energy include that rebonding, which may have a barrier.", "from the edges of amorphous InGa₃Zn₂O₈, eV": {"over_valence": 0.94, "under_conduction": 1.92}, "from the edges of amorphous Al₂O₃, eV": {"over_valence": 0.68, "under_conduction": 4.76}, "eV in a cell of twice the area": 0.94}}, {"charges": "0/−1", "eV": {"HSE06": 0.75, "HISS": 1.16, "TASK": -0.22}, "against amorphous InGa₃Zn₂O₈": {"in the gap": ["HSE06", "HISS"], "under the valence edge": ["TASK"]}, "in_HSE06": {"both_charges_can_be_the_lowest": false, "note": "The two charges differ in their bonds, so the distortion and any relaxation energy include that rebonding, which may have a barrier.", "from the edges of amorphous InGa₃Zn₂O₈, eV": {"over_valence": 0.75, "under_conduction": 2.11}, "from the edges of amorphous Al₂O₃, eV": {"over_valence": 0.49, "under_conduction": 4.95}, "at the fixed atoms of charge 0": {"vertical_level_eV": 2.57, "relaxation_energy_eV": 1.82}, "eV in a cell of twice the area": 0.77}}], "U = E(q+1) + E(q−1) − 2E(q), in eV, by q": {"0": {"HSE06": -0.38, "HISS": -0.59, "TASK": 0.18}}, "charge_states": [{"charge": "+1", "formation_energy_eV": {"HSE06": 2.97, "HISS": 2.65, "r²SCAN": 3.93}, "in_HSE06": {"net_spin_moment_mu_B": 0, "atoms": [{"atom": "Mg271", "bonds_angstrom": {"O134": 1.874, "O105": 1.875, "O204": 1.93, "O82": 1.983, "O130": 2.1}, "iao_charge": 1.71}, {"atom": "O82", "bonds_angstrom": {"Al172": 1.793, "Al153": 1.845, "Mg271": 1.983}, "bond_angles_degrees": [102.6, 109.0, 115.8], "iao_charge": -0.99, "iao_charge_in_the_clean_stack": -0.87}, {"atom": "Al171", "bonds_angstrom": {"O134": 1.794, "O205": 1.845, "O228": 1.875, "O210": 1.903, "O229": 1.906}, "iao_charge": 1.25, "iao_charge_in_the_clean_stack": 1.26}, {"atom": "O106", "bonds_angstrom": {"Ga11": 1.846, "Ga25": 1.961, "In31": 2.197}, "bond_angles_degrees": [103.8, 116.6, 132.8], "iao_charge": -0.78, "iao_charge_in_the_clean_stack": -0.79}, {"atom": "Al179", "bonds_angstrom": {"O112": 1.765, "O134": 1.77, "O216": 1.813, "O62": 1.815}, "bond_angles_degrees": [89.9, 98.1, 104.2, 104.3, 114.6, 143.8], "iao_charge": 1.26, "iao_charge_in_the_clean_stack": 1.27}, {"atom": "Al172", "bonds_angstrom": {"O61": 1.739, "O82": 1.793, "O221": 1.848, "O229": 1.923, "O240": 2.138}, "iao_charge": 1.27, "iao_charge_in_the_clean_stack": 1.26}, {"atom": "O204", "bonds_angstrom": {"O130": 1.475, "Ga8": 1.861, "Mg271": 1.93}, "bond_angles_degrees": [74.9, 97.5, 133.9], "iao_charge": -0.55, "iao_charge_in_the_clean_stack": -0.87}], "new_bonds_angstrom": {"Ga3–O103": 2.25, "O82–Mg271": 1.98, "O105–Mg271": 1.88, "O130–O204": 1.47, "O130–Mg271": 2.1, "O134–Mg271": 1.87, "Al150–O236": 2.21, "O204–Mg271": 1.93}, "broken_bonds_angstrom": {"O82–Al171": 2.51, "O106–Al179": 2.31, "Al172–O204": 3.05}, "largest_move_of_a_host_atom_angstrom": {"within 5 Å": 1.1, "beyond": 0.25}, "included_correction_for_periodic_images_eV": 0.07, "near_atoms_angstrom": {"Mg271": [-0.23, 0.32, 0.13], "O204": [0.96, -0.85, -0.85], "O130": [-0.09, -0.48, -1.81], "O82": [0.75, 0.18, 1.84], "O105": [0.37, 1.86, -0.74], "O134": [-1.91, -0.08, 0.86], "O229": [-0.59, -2.09, 1.89], "Al172": [1.23, -1.53, 2.11], "Al171": [-1.54, -0.57, 2.54], "Ga8": [0.98, -2.67, -1.2], "In40": [0.71, 1.46, -2.71], "Al169": [0.53, 3.14, 0.38], "Al153": [2.37, 1.06, 1.91], "O117": [-0.8, -3.0, -1.11], "In31": [-2.04, -1.53, -2.18], "O112": [-2.88, 0.41, -1.71], "Al179": [-3.41, 0.14, -0.05], "O240": [3.09, -0.69, 1.48], "Ga25": [-1.76, -3.14, 0.66], "O106": [-3.1, -2.13, -0.35], "O210": [-2.23, 1.11, 3.09], "O62": [-3.75, 1.66, 0.89], "O61": [2.06, -3.05, 2.22], "O228": [-0.83, -0.59, 4.28], "O221": [1.41, -1.44, 3.95], "O205": [-3.14, -1.22, 3.18], "O216": [-5.12, -0.43, -0.22], "Ga11": [-4.94, -2.25, -0.47]}}, "change of HSE06's formation energy in a cell of twice the area, eV": 0.01, "higher_forms_without_the_electronic_search": {"HSE06": [{"eV_higher": 0.16, "net_spin_moment_mu_B": 0, "new_bonds_angstrom": {"Ga3–O103": 2.24, "Ga7–O117": 2.07, "Ga8–O130": 1.82, "Zn47–O204": 1.98, "O82–Mg271": 1.96, "O105–Mg271": 1.88, "O130–Mg271": 1.91, "O134–Mg271": 1.91, "Al150–O236": 2.25, "O204–O240": 1.47}, "broken_bonds_angstrom": {"Ga8–O204": 3.17, "In31–O117": 2.71, "In40–O130": 3.19, "Zn47–O240": 2.64, "O82–Al171": 2.59, "Al172–O204": 2.5}}], "r²SCAN": [{"eV_higher": 0.16, "net_spin_moment_mu_B": 0, "new_bonds_angstrom": {"Ga3–O103": 2.23, "Ga7–O117": 2.13, "Ga8–O130": 1.83, "Zn47–O204": 1.99, "O82–Mg271": 1.97, "O105–Mg271": 1.88, "O130–Mg271": 1.91, "O134–Al182": 2.23, "O134–Mg271": 1.91, "O204–O240": 1.5}, "broken_bonds_angstrom": {"Ga8–O204": 3.14, "In31–O117": 2.63, "In40–O130": 3.11, "Zn47–O240": 2.64, "O82–Al171": 2.56, "Al172–O204": 2.47}}, {"eV_higher": 0.28, "net_spin_moment_mu_B": 0, "new_bonds_angstrom": {"Ga8–O130": 1.92, "O82–O204": 1.53, "O105–Mg271": 1.86, "O112–Mg271": 2.3, "O130–Mg271": 1.98, "O134–Mg271": 1.89, "O204–Mg271": 2.02}, "broken_bonds_angstrom": {"Ga8–O204": 2.3, "O82–Al171": 2.69, "Al172–O240": 2.36}}, {"eV_higher": 0.32, "net_spin_moment_mu_B": 0, "new_bonds_angstrom": {"Ga7–O117": 2.0, "Ga8–O130": 1.83, "O82–Al176": 2.14, "O82–O204": 1.49, "O105–Mg271": 1.87, "O130–Mg271": 1.9, "O134–Mg271": 1.89, "Al153–O204": 1.96, "O204–Mg271": 2.08}, "broken_bonds_angstrom": {"Ga8–O204": 3.81, "In31–O117": 2.72, "In40–O130": 3.06, "O82–Al153": 2.66, "O82–Al172": 2.41, "O106–Al179": 2.66, "Al172–O240": 2.64}}]}}, {"charge": "0", "formation_energy_eV": {"HSE06": 4.1, "HISS": 4.4}, "in_HSE06": {"net_spin_moment_mu_B": 1, "atoms": [{"atom": "Mg271", "bonds_angstrom": {"O105": 1.87, "O204": 1.912, "O134": 1.961, "O130": 2.056, "O82": 2.295}, "iao_charge": 1.7}, {"atom": "O229", "bonds_angstrom": {"Al171": 1.868, "Ga25": 1.968}, "bond_angles_degrees": [124.6], "iao_charge": -0.63, "iao_charge_in_the_clean_stack": -0.83}, {"atom": "O134", "bonds_angstrom": {"Al171": 1.822, "Al179": 1.904, "Mg271": 1.961}, "bond_angles_degrees": [104.9, 124.9, 130.2], "iao_charge": -0.8, "iao_charge_in_the_clean_stack": -0.89}, {"atom": "Al172", "bonds_angstrom": {"O61": 1.766, "O204": 1.774, "O82": 1.874, "O240": 1.881, "O221": 1.997}, "iao_charge": 1.24, "iao_charge_in_the_clean_stack": 1.26}], "new_bonds_angstrom": {"O82–Mg271": 2.3, "O105–Mg271": 1.87, "O130–Mg271": 2.06, "O134–Mg271": 1.96, "O204–Mg271": 1.91}, "broken_bonds_angstrom": {"Al172–O229": 2.42}, "largest_move_of_a_host_atom_angstrom": {"within 5 Å": 0.31, "beyond": 0.1}, "hirshfeld_spins": {"O229": 0.49, "O134": 0.42}, "hyperfine_couplings_MHz": [{"atom": "O229", "isotope": "O-17", "isotropic": -46.2, "principal_values": [-216.1, 38.0, 39.5]}, {"atom": "O134", "isotope": "O-17", "isotropic": -53.9, "principal_values": [-207.1, 22.6, 22.8]}, {"atom": "Al171", "isotope": "Al-27", "isotropic": -35.7, "principal_values": [-37.2, -35.6, -34.5]}, {"atom": "O62", "isotope": "O-17", "isotropic": -6.9, "principal_values": [-17.1, -1.9, -1.8]}], "localised_orbitals": [{"eV": 1.9, "spin": "down", "filling": 0.0, "share_on_the_near_atoms": 0.9, "largest_shares": {"O229": 0.46, "O134": 0.4}}], "included_correction_for_periodic_images_eV": -0.01, "near_atoms_angstrom": {"Mg271": [0.0, 0.0, 0.0], "O105": [0.39, 1.69, -0.69], "O204": [1.44, -1.25, 0.15], "O134": [-1.76, -0.2, 0.85], "O130": [-0.08, -0.66, -1.94], "O82": [0.77, 0.23, 2.15], "Ga8": [0.88, -2.39, -1.13], "O229": [-0.78, -2.03, 1.76], "Al172": [1.56, -1.45, 1.91], "Al171": [-1.4, -0.49, 2.61], "In40": [0.53, 1.31, -2.7], "Al169": [0.52, 3.03, 0.35], "O117": [-0.9, -2.99, -1.09], "In31": [-1.99, -1.45, -2.24], "Al153": [2.42, 1.15, 2.01], "O112": [-2.93, 0.39, -1.69], "Al179": [-3.43, -0.02, -0.05], "O240": [3.22, -0.58, 1.73], "Ga25": [-1.86, -3.16, 0.55], "O61": [2.14, -3.1, 2.17], "O221": [1.47, -1.5, 3.9]}}, "change of HSE06's formation energy in a cell of twice the area, eV": -0.02}, {"charge": "−1", "formation_energy_eV": {"HSE06": 4.85, "HISS": 5.56, "r²SCAN": 3.85}, "in_HSE06": {"net_spin_moment_mu_B": 0, "atoms": [{"atom": "Mg271", "bonds_angstrom": {"O105": 1.872, "O204": 1.905, "O134": 1.912, "O130": 2.069, "O82": 2.469}, "iao_charge": 1.7}], "new_bonds_angstrom": {"O82–Al176": 2.1, "O82–Mg271": 2.47, "O105–Mg271": 1.87, "O130–Mg271": 2.07, "O134–Mg271": 1.91, "O204–Mg271": 1.91}, "largest_move_of_a_host_atom_angstrom": {"within 5 Å": 0.3, "beyond": 0.07}, "included_correction_for_periodic_images_eV": 0.07, "near_atoms_angstrom": {"Mg271": [-0.09, 0.03, -0.09], "O204": [1.32, -1.22, 0.17], "O105": [0.47, 1.7, -0.74], "O134": [-1.76, 0.04, 0.82], "O130": [-0.07, -0.66, -2.04], "O82": [0.73, 0.23, 2.22], "Ga8": [0.91, -2.39, -1.12], "Al172": [1.34, -1.53, 1.92], "Al171": [-1.35, -0.49, 2.51], "O229": [-0.61, -2.12, 1.97], "Al169": [0.56, 3.02, 0.32], "In40": [0.58, 1.34, -2.74], "O117": [-0.86, -2.97, -1.04], "In31": [-2.0, -1.45, -2.19], "Al153": [2.41, 1.09, 2.0], "Al179": [-3.37, 0.05, -0.03], "O112": [-2.93, 0.41, -1.71]}}, "change of HSE06's formation energy in a cell of twice the area, eV": 0.01}], "to_add_to_HSE06's_formation_energies_eV": {"with Al from amorphous Al₂O₃ that is in equilibrium with the element O": -7.49}, "charges_tried_and_not_held": {"r²SCAN": {"0": "the charge or a change of bonds went elsewhere in the stack"}}, "agreement_of_the_functionals": {"formation_energies_of_one_sign": "3 of 3"}, "run_times": ["r²SCAN relaxation in our DFT code, 17 runs (270 atoms): 85 to 3,304 s each on 16 vCPUs (AMD EPYC, Intel Xeon).", "search of the defect's forms with the learned potential PET-MAD, 2 runs (270 atoms): 182 to 232 s each on 16 vCPUs (AMD EPYC).", "r²SCAN single point with a search for lower states in our DFT code, 2 runs (270 atoms): 137 to 217 s each on 16 vCPUs (AMD EPYC).", "r²SCAN rough single points on the proposed forms in our DFT code, 3 runs (270 atoms): 37 to 137 s each on 16 vCPUs (AMD EPYC).", "relaxations with a learned potential, and not DFT, 3 runs (270 atoms): 9 to 15 s each on one shared H100.", "r²SCAN single point with a search for lower states in our DFT code (270 atoms): 14 s on one H100.", "HSE06 relaxation in our DFT code, 2 runs (270 to 540 atoms): 25 to 29 s each on one H200.", "HSE06 single point with a search for lower states in our DFT code (270 atoms): 588 s on 32 vCPUs (AMD EPYC).", "HSE06 relaxation in our DFT code, 9 runs (270 to 540 atoms): 19 to 116 s each on one H100.", "HSE06 single point with a search for lower states in our DFT code, 4 runs (270 atoms): 39 to 46 s each on one H100.", "HISS single point with a search for lower states in our DFT code, 3 runs (270 atoms): 60 to 64 s each on one H100.", "HISS single point with a search for lower states in our DFT code (270 atoms): 559 s on 32 vCPUs (AMD EPYC).", "TASK single point with a search for lower states in our DFT code, 3 runs (270 atoms): 13 to 16 s each on one H100.", "TASK single point with a search for lower states in our DFT code (270 atoms): 145 s on 16 vCPUs (AMD EPYC).", "r²SCAN relaxation in our DFT code (270 atoms): 17 s on one H100."]}